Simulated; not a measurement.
{"material": "Hf0.5Zr0.5O2 with Si on 18.8% of the cation sites, stress-free", "series": ["Hf0.5Zr0.5O2 with n Si on cation sites, in a cell of 32 formula units, stress-free: the number n changes", "Fluorite oxides with 6 Si on cation sites, in a cell of 32 formula units, stress-free: the host changes", "Hf0.5Zr0.5O2 with 6 X on cation sites, in a cell of 32 formula units, stress-free: the element X changes"], "method": "Plane-wave PAW DFT in our DFT code, with static nuclei, in a neutral periodic cell of 32 formula units, Hf13Zr13Si6O64. Structures were searched with the learned potential PET-MAD, which also proposed the steps, and relaxed on r²SCAN+rVV10's forces at the k-point (¼, ¼, ¼). Values in r²SCAN, PBEsol and LDA are each relaxed again in that functional, on its own lattice, and HSE06's are single points on the r²SCAN+rVV10 structures. Energies, gaps and charges are taken on four k-points that include Γ, after a search for lower electronic states, which also tries spin in the main method, and in the others if the gap is narrow. A gap is between the last filled and the first empty level there, a defect's included. The smooth cutoff is centred at 570 eV, or 510 eV in HSE06. The cell's edges are free and its angles held, but for the monoclinic phase's own. The polar phase's long axis is a, its polar and spacer layers alternate along b, and its polar axis is c. Space groups are those of the pure oxides. Each phase was tested for a plateau by relaxing its atoms further, towards 0.001 eV/Å, and then its cell if they moved, and any fall of over 0.5 meV per formula unit was kept. The cations are in one fixed quasi-random arrangement. Coordinations are Hoppe's effective ones, with their weighted bond lengths. The search for the tetragonal phase leans against forms in which Hf and Zr lose their eighth bond, and of two searches for a sevenfold phase, one that keeps it whole is preferred to one that half collapses. Two cells' levels are lined up by the mean electrostatic potential at their O atoms. There is no vibrational, surface or interface energy.", "known_errors": ["The checks against measurements give mean differences, for r²SCAN+rVV10 unless another method is named. Our marks were set beforehand. A value's is in brackets, and changes between compositions or stresses have to be within 50% of their size, with 80% going the right way.", "The polar phase's lattice constants, against measured ones of HfO2 with Ce, Y or Zr and of ZrO2: 0.6% off on 16 values (mark 1%). This met our marks.", "The HSE06 gap, against a film of Hf0.5Zr0.5O2: 6% too high on 1 value (mark 10%). This met our marks.", "The tetragonal phase's energy over the monoclinic's at 0 K, against the heats of that change in hot HfO2 and ZrO2: 28% too high on 2 values (mark 30%); the change is 98% off. This missed our marks.", "Whether the dopants with which one lab found a high remanent polarisation (Y, La, Sr, Ba, Nd, Sm and Er) favour polar over monoclinic HfO2, at 6.25%, more than those with a low one (Al, Ga, In, Mg, Co and Ni): 42 of 42 pairs go the right way. This met our marks. The order within either group wasn't tested.", "Which way HfO2's phases move with more Y, Sr, Ba, Mg or Ce, against experiment: 5 of 6 go the right way. This met our marks. The wrong one is Mg's.", "Other dopants weren't checked, nor the effects of vacancies or strain.", "VASP's r²SCAN+rVV10 differs by 6% on 23 energies (of 36 meV per formula unit on average).", "In undoped crystals, on 33 energies (of 47 meV per formula unit on average), the differences from the RPA are 6% for r²SCAN+rVV10, 33% for r²SCAN, 13% for PBEsol, 35% for LDA and 50% for HSE06.", "A doped cell's stress-free phases are searched twice, the second time harder. So a lower form may remain.", "Another quasi-random arrangement of the dopants changed 84 energies between phases by 24% on average, and 28 meV per formula unit at most."], "doubts": ["Some of these results are doubtful; see the notes after them."], "energy_over_the_monoclinic_phase_meV_per_formula_unit": {"tetragonal (P4₂/nmc)": {"r²SCAN+rVV10": -45.1, "r²SCAN": -32.0, "PBEsol": -17.6, "LDA": -34.9, "HSE06": -17.2, "methods_agree_on_the_sign": "yes"}, "non-polar orthorhombic (Pbcn)": {"r²SCAN+rVV10": 42.6, "r²SCAN": 48.8, "PBEsol": 47.6, "HSE06": 57.9, "methods_agree_on_the_sign": "yes among these, but there is no value in LDA"}}, "lowest_of_these": {"r²SCAN+rVV10": "tetragonal", "r²SCAN": "tetragonal", "PBEsol": "tetragonal", "LDA": "tetragonal", "HSE06": "tetragonal"}, "r²SCAN+rVV10_over_the_polar_phase_in_two_other_quasi_random_arrangements_searched_once_meV_per_formula_unit": ["no polar phase was found", "no polar phase was found"], "phases": {"polar orthorhombic (Pca2₁)": {"search": "PET-MAD relaxed 27 starts, of which 0 kept this phase, and r²SCAN+rVV10 refined 2.", "not_found": "In r²SCAN+rVV10 it relaxed to a structure nearer to the tetragonal phase. It ended 0.41 Å rms from the pure tetragonal phase, with 7 atoms over 0.7 Å from its sites, and 15% of the way to the polar phase. That end lies at -34.0 meV per formula unit from the monoclinic phase."}, "monoclinic (P2₁/c)": {"search": "PET-MAD relaxed 75 starts, of which 43 kept this phase, and r²SCAN+rVV10 refined 7.", "r²SCAN+rVV10": {"a_b_c_A": [5.332, 5.032, 5.043], "angles_deg": [90.0, 90.0, 96.8], "volume_per_cation_site_A3": 33.59, "by_element": {"Si": {"coordination": 4.8, "bond_A": 1.74, "bader_charge_e": 3.31}, "Hf": {"coordination": 6.2, "bond_A": 2.104, "bader_charge_e": 2.72}, "Zr": {"coordination": 6.2, "bond_A": 2.112, "bader_charge_e": 2.69}, "O": {"coordination": 2.6, "bond_A": 1.978, "bader_charge_e": -1.41}}}, "r²SCAN": {"a_b_c_A": [5.35, 5.048, 5.059], "angles_deg": [90.0, 90.0, 97.1]}, "PBEsol": {"a_b_c_A": [5.322, 5.034, 5.055], "angles_deg": [90.0, 90.0, 97.4]}, "LDA": {"a_b_c_A": [5.271, 4.991, 5.014], "angles_deg": [90.0, 90.0, 97.3]}, "gap_eV": {"r²SCAN+rVV10": 4.29, "r²SCAN": 4.3, "PBEsol": 3.69, "LDA": 3.66, "HSE06": 5.44}}, "antipolar orthorhombic (Pbca)": {"search": "PET-MAD relaxed 51 starts, of which 23 kept this phase, and r²SCAN+rVV10 refined 3.", "not_found": "In r²SCAN+rVV10 it distorted past our own limits for counting it as that phase. It ended 0.51 Å rms from the pure antipolar phase, with 17 atoms over 0.7 Å from its sites, and 34% of the way to the tetragonal phase. That end lies at +40.3 meV per formula unit from the monoclinic phase."}, "tetragonal (P4₂/nmc)": {"search": "PET-MAD relaxed 51 starts, of which 51 kept this phase, and r²SCAN+rVV10 refined 3.", "r²SCAN+rVV10": {"a_b_c_A": [5.241, 4.971, 5.015], "volume_per_cation_site_A3": 32.67, "by_element": {"Si": {"coordination": 4.1, "bond_A": 1.681, "bader_charge_e": 3.31}, "Hf": {"coordination": 6.3, "bond_A": 2.117, "bader_charge_e": 2.73}, "Zr": {"coordination": 6.2, "bond_A": 2.12, "bader_charge_e": 2.69}, "O": {"coordination": 2.4, "bond_A": 1.956, "bader_charge_e": -1.41}}, "rms_shift_from_the_pure_phase_A": 0.4, "share_of_Hf_and_Zr_with_eight_bonds_of_those_that_vacancies_allow": 0.46}, "r²SCAN": {"a_b_c_A": [5.269, 4.982, 5.026]}, "PBEsol": {"a_b_c_A": [5.227, 4.971, 5.01]}, "LDA": {"a_b_c_A": [5.143, 4.939, 4.967]}, "gap_eV": {"r²SCAN+rVV10": 4.38, "r²SCAN": 4.38, "PBEsol": 3.85, "LDA": 3.76, "HSE06": 5.55}}, "non-polar orthorhombic (Pbcn)": {"search": "PET-MAD relaxed 67 starts, of which 55 kept this phase, and r²SCAN+rVV10 refined 4.", "r²SCAN+rVV10": {"a_b_c_A": [5.374, 4.869, 5.055], "volume_per_cation_site_A3": 33.07, "by_element": {"Si": {"coordination": 5.4, "bond_A": 1.786, "bader_charge_e": 3.31}, "Hf": {"coordination": 5.8, "bond_A": 2.08, "bader_charge_e": 2.72}, "Zr": {"coordination": 6.0, "bond_A": 2.113, "bader_charge_e": 2.69}, "O": {"coordination": 2.6, "bond_A": 1.995, "bader_charge_e": -1.41}}}, "r²SCAN": {"a_b_c_A": [5.436, 4.864, 5.08]}, "PBEsol": {"a_b_c_A": [5.373, 4.861, 5.045]}, "gap_eV": {"r²SCAN+rVV10": 4.32, "r²SCAN": 4.36, "PBEsol": 3.92, "HSE06": 5.48}}}, "r²SCAN+rVV10_structure_of_the_polar_start's_end": {"cell_A": [[10.387, 0.0, 0.0], [0.0, 10.077, 0.0], [0.0, 0.0, 10.023]], "fractional_positions": {"Si": "0.0006 0.0174 0.0149; 0.2242 0.5052 0.2443; 0.5050 0.2317 0.2752; 0.5324 0.5207 0.5698; 0.4357 0.7963 0.7473; 0.7486 0.4776 0.2900", "Hf": "0.9995 0.0130 0.5065; 0.9933 0.2547 0.7671; 0.9979 0.5116 0.5086; 0.0044 0.7792 0.2559; 0.2582 0.2573 0.4932; 0.2503 0.7294 0.4776; 0.4839 0.2540 0.7741; 0.5238 0.4843 0.0368; 0.5015 0.7092 0.2747; 0.7445 0.0108 0.7761; 0.7481 0.2444 0.0257; 0.7536 0.2484 0.5208; 0.7670 0.7626 0.0232", "Zr": "0.9993 0.2563 0.2626; 0.0124 0.5258 0.0146; 0.0150 0.7638 0.7637; 0.2531 0.0132 0.2555; 0.2379 0.0192 0.7678; 0.2550 0.2805 0.0225; 0.2483 0.4983 0.7467; 0.2781 0.7465 0.9955; 0.5151 0.9929 0.0300; 0.4908 0.9878 0.5192; 0.7364 0.9820 0.2883; 0.7674 0.5089 0.8026; 0.7428 0.7312 0.5410", "O": "0.1714 0.1723 0.1655; 0.1030 0.1413 0.3951; 0.1424 0.1521 0.6502; 0.0854 0.1053 0.9048; 0.0937 0.4117 0.1600; 0.1753 0.4106 0.3822; 0.0849 0.4025 0.6513; 0.1401 0.3663 0.8907; 0.1676 0.6412 0.1449; 0.0824 0.6435 0.3875; 0.1477 0.6467 0.6344; 0.1332 0.6194 0.8878; 0.0840 0.9287 0.1274; 0.1504 0.8794 0.3754; 0.0856 0.9058 0.6445; 0.1661 0.8603 0.8737; 0.4212 0.1275 0.1776; 0.3320 0.0776 0.4324; 0.4087 0.0930 0.6724; 0.3426 0.1460 0.9068; 0.3310 0.4270 0.1456; 0.4127 0.3115 0.3766; 0.3245 0.3312 0.6658; 0.3970 0.4038 0.8963; 0.4336 0.6544 0.0891; 0.3260 0.6082 0.3296; 0.3841 0.5692 0.5917; 0.3780 0.6638 0.8226; 0.3420 0.8964 0.1181; 0.4032 0.8413 0.3899; 0.3298 0.8529 0.6372; 0.4122 0.8957 0.8744; 0.6779 0.0858 0.1233; 0.5876 0.1233 0.3700; 0.6489 0.1015 0.6220; 0.5929 0.1254 0.8894; 0.5731 0.3171 0.1487; 0.6769 0.3707 0.3844; 0.5656 0.3661 0.6149; 0.6422 0.3692 0.8964; 0.6450 0.5671 0.2030; 0.5748 0.6139 0.4428; 0.6421 0.5927 0.6683; 0.6543 0.6103 0.9486; 0.6006 0.8470 0.1619; 0.6459 0.8682 0.4251; 0.5659 0.8350 0.6656; 0.6646 0.8905 0.9170; 0.9261 0.1364 0.1050; 0.8506 0.1191 0.3778; 0.8959 0.1194 0.6351; 0.8365 0.1573 0.8695; 0.8297 0.3795 0.1815; 0.9270 0.3444 0.4305; 0.8290 0.3587 0.6726; 0.8968 0.3909 0.9209; 0.9116 0.6438 0.1371; 0.8260 0.5835 0.3906; 0.8954 0.6205 0.6414; 0.8838 0.6546 0.8888; 0.8479 0.8746 0.1708; 0.8983 0.8582 0.4166; 0.8289 0.8546 0.6787; 0.9163 0.9093 0.9249"}}, "notes_on_the_results": {"doubts": ["The cell that is listed as the monoclinic phase is strongly distorted, and lies 27% of the way to the tetragonal phase.", "The cell that is listed as tetragonal is so only on average. It has distorted with the cell's own period, and only 46% of the Hf and Zr that could have eight bonds keep them. An undistorted tetragonal phase would lie higher.", "In LDA, the Pbcn phase relaxed to a structure nearer to the polar phase. It ended 0.34 Å rms from the pure polar phase, with 5 atoms over 0.7 Å from its sites, and 36% of the way to the Pbcn phase."]}, "run_times": ["one phase's search with PET-MAD, and its r²SCAN+rVV10 relaxations in our DFT code, 15 runs (96 atoms): 242 to 1,292 s each on 4 vCPUs (AMD EPYC).", "one phase's search with PET-MAD, and its r²SCAN+rVV10 relaxations in our DFT code, 5 runs (96 atoms): 403 to 1,604 s each on 8 vCPUs (AMD EPYC).", "tighter r²SCAN+rVV10 relaxations of the phases in our DFT code, 5 runs (96 atoms): 57 to 154 s each on 8 vCPUs (AMD EPYC, Intel Xeon).", "r²SCAN+rVV10 single points in our DFT code, with a search for lower electronic states and Bader charges (96 atoms): 448 s on 16 vCPUs (AMD EPYC).", "the phases, bands and saddle relaxed again in r²SCAN, in our DFT code, with steps from PET-MAD (96 atoms): 261 s on 8 vCPUs (AMD EPYC).", "tighter r²SCAN relaxations of the phases in our DFT code (96 atoms): 204 s on 8 vCPUs (AMD EPYC).", "r²SCAN single points in our DFT code, with a search for lower electronic states (96 atoms): 143 s on 16 vCPUs (AMD EPYC).", "the phases, bands and saddle relaxed again in PBEsol, in our DFT code, with steps from PET-MAD (96 atoms): 215 s on 8 vCPUs (AMD EPYC).", "tighter PBEsol relaxations of the phases in our DFT code (96 atoms): 157 s on 8 vCPUs (AMD EPYC).", "PBEsol single points in our DFT code, with a search for lower electronic states (96 atoms): 44 s on 16 vCPUs (AMD EPYC).", "the phases, bands and saddle relaxed again in LDA, in our DFT code, with steps from PET-MAD (96 atoms): 236 s on 8 vCPUs (AMD EPYC).", "tighter LDA relaxations of the phases in our DFT code (96 atoms): 69 s on 8 vCPUs (AMD EPYC).", "LDA single points in our DFT code, with a search for lower electronic states (96 atoms): 23 s on 16 vCPUs (AMD EPYC).", "HSE06 single points in our DFT code, with a search for lower electronic states (96 atoms): 25 s on one H200."]}